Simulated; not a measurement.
{"title": "PH₃(g) → PH₂* + H*, at two top atoms that face each other across a trough (bare Ga and bare As) on GaAs(110)", "sort": "dissociative adsorption", "process": "epitaxy on GaAs from the vapour, or its doping, pretreatment or contamination", "equation": "PH₃(g) → PH₂* + H*", "surface": "GaAs(110): unreconstructed, and the face of cleavage rather than the usual one of growth. It is clean. The site is two top atoms that face each other across a trough (Ga and As), which are bare. In the equation, * marks a group on the surface.", "molecules": ["phosphine"], "series": [{"series": "dissociative adsorption, as the site changes (reaction: PH₃(g) → PH₂* + H*; crystal: GaAs; face: (110); cover of the other sites: none)", "what_changes": "the site", "here": "at two top atoms that face each other across a trough (bare Ga and bare As)"}, {"series": "dissociative adsorption, as the reaction changes (crystal: GaAs; face: (110); cover of the other sites: none; at two top atoms that face each other across a trough (bare Ga and bare As))", "what_changes": "the reaction", "here": "PH₃(g) → PH₂* + H*"}, {"series": "dissociative adsorption, as the crystal changes (reaction: PH₃(g) → PH₂* + H*; face: (110); cover of the other sites: none; site: two top atoms that face each other across a trough)", "what_changes": "the crystal", "here": "GaAs, at two top atoms that face each other across a trough (bare Ga and bare As)"}], "method": {"slab": "The slab has 5 atomic layers, and was built at the bulk's r²SCAN+rVV10 lattice constants. Its lowest layer is held, as is the underside's ending of H. The top's reconstruction and cover were chosen, and weren't tested against others. For this record DFT relaxed all but the 24 held atoms of the slab's 72 (Ga₃₀As₃₀H₁₂), in a periodic cell of 11.98 by 11.30 Å at 90° (1.35 nm²) that is 25 Å high.", "dft": "Plane-wave PAW DFT in our DFT code, with a cutoff of 510 eV (around which the plane waves fade out), a 2×2 mesh of k-points shifted from Γ by 0.5 and 0.5 of a step, Gaussian smearing of 0.02 eV and a dipole correction. Each gas is one molecule in a box, at the same cutoff. Structures were converged on r²SCAN+rVV10's own forces, to 0.03 eV/Å unless a doubt says otherwise, by our optimiser, in which a learned potential only chooses the next point. Each energy is then a single point with a search for lower electronic states, magnetic ones included. The values in HSE06-D3(BJ), rev-vdW-DF2, RPBE and ωB97M-V are such single points on r²SCAN+rVV10's structures, and not those methods' own minima or saddles. RPBE has no dispersion term, so can put a state that dispersion binds, as it does a large adsorbed molecule, far too high.", "search": "Paths were searched with the potential PET-MAD (PET-MAD-S 1.6, learned from r²SCAN without spin), with D3(BJ) added. From 2 choices of reacting atoms it relaxed 96 poses with the bonds half made, tried to climb from 10 of them to saddles, and drove the bonds from 10 other starts, and found 16 paths, repeats included. The choices were of these sorts: PH₂ goes to the Ga atom and H to the As atom; PH₂ goes to the As atom and H to the Ga atom. 3 of the lowest paths were then tried in DFT. The record gives one that runs downhill from the gas if there is one, and otherwise the lowest, preferring those without side reactions. Each saddle has a negative curvature in DFT, and was followed down on both sides. A lower path, or another reaction altogether, may exist. Any barrier between the gas and the path's start wasn't searched for in DFT.", "zero_point_terms": "They are harmonic, from the vibrations of 12 atoms at and around the reacting bonds, with all the others held. Each is for r²SCAN+rVV10's own states, and needn't suit a method whose value is between others.", "warnings": "The optimiser's points go through the program's interface for dynamics, which can warn of a trajectory's energy whenever the search jumps to an unrelated structure. A real change of electronic state at a given structure shows against its single point, and is then listed as a doubt."}, "known_errors": ["This sort of step missed our check against measurements. Against 3 measured activation energies of hydrides' and HCl's sticking on Si(001) and Ge(001), with zero-point terms added and the lowest of our mechanisms for each, r²SCAN+rVV10 was off by 0.33 eV on average (98% of their mean size), and too low in each. On the same structures the error was 0.26 eV (77%) in HSE06-D3(BJ), 0.21 eV (62%) in rev-vdW-DF2, 0.19 eV (57%) in RPBE. An apparent activation energy of sticking is only a rough measure of the saddle's energy from the gas.", "In 94 random steps of this kind, a second search with two to four times the tries found a path more than 0.1 eV lower, or one with no barrier, in 6, where barriers averaged 1.0 eV. Six slower ones hadn't ended, and neither search can find a mechanism that wasn't among its routes.", "On our structures, mostly of non-metals, VASP's single points repeated 133 of r²SCAN+rVV10's barriers to 0.008 eV on average (1% of their mean size), and 159 reaction energies to 0.012 eV (1%). A finer k-mesh moved such values by under 0.01 eV on average (under 1%), and by 0.17 eV at most.", "Energies are electronic ones, extrapolated to no smearing, with no zero-point, thermal or entropy terms and no spin–orbit coupling. They hold for this slab and coverage, and the slab's size wasn't varied for this case."], "reacting_bonds": {"site_and_mechanism": "PH₂ goes to the Ga atom and H to the As atom", "bonds_to_form": ["P73–Ga5", "H74–As8"], "bonds_to_break": ["P73–H74"]}, "outcome": "One saddle was found on the path.", "values": [{"quantity": "barrier", "definition": "The energy of the saddle less that of the path's start.", "eV": {"r²SCAN+rVV10": 0.67, "HSE06-D3(BJ)": 0.69, "rev-vdW-DF2": 0.63, "RPBE": 0.66, "ωB97M-V": 0.92}, "agreement": "The slab's 4 methods with dispersion span 0.29 eV, or 43% of r²SCAN+rVV10's value.", "zero_point_term_to_add_eV": {"r²SCAN+rVV10": -0.11}}, {"quantity": "saddle's energy from the gas", "definition": "The energy of the saddle less that of the reactants apart. It's negative where the saddle lies below the gas's level.", "eV": {"r²SCAN+rVV10": -0.15, "HSE06-D3(BJ)": -0.27, "rev-vdW-DF2": -0.03, "RPBE": 0.48, "ωB97M-V": 0.14}, "agreement": "The slab's 4 methods with dispersion disagree on the sign, and span 0.41 eV, or 273% of r²SCAN+rVV10's value. RPBE, without dispersion, has the opposite sign to r²SCAN+rVV10.", "zero_point_term_to_add_eV": {"r²SCAN+rVV10": -0.04}}, {"quantity": "reverse barrier", "definition": "The energy of the saddle less that of the path's end.", "eV": {"r²SCAN+rVV10": 0.13, "HSE06-D3(BJ)": 0.15, "rev-vdW-DF2": 0.13, "RPBE": 0.17, "ωB97M-V": 0.37}, "agreement": "The slab's 4 methods with dispersion span 0.24 eV, or 185% of r²SCAN+rVV10's value.", "zero_point_term_to_add_eV": {"r²SCAN+rVV10": -0.06}}, {"quantity": "adsorption energy", "definition": "The energy of the path's start less that of the reactants apart. It's negative where the gas binds, before it reacts. Only places near the reacting sites were searched.", "eV": {"r²SCAN+rVV10": -0.82, "HSE06-D3(BJ)": -0.96, "rev-vdW-DF2": -0.65, "RPBE": -0.18, "ωB97M-V": -0.78}, "agreement": "The slab's 4 methods with dispersion agree on the sign, and span 0.31 eV, or 38% of r²SCAN+rVV10's value. RPBE, without dispersion, has the same sign as r²SCAN+rVV10.", "zero_point_term_to_add_eV": {"r²SCAN+rVV10": 0.08}}, {"quantity": "reaction energy", "definition": "The energy of the path's end less that of the reactants apart. It's negative where the step releases energy. The product is the minimum in which this path ends, and may not be the lowest.", "eV": {"r²SCAN+rVV10": -0.28, "HSE06-D3(BJ)": -0.42, "rev-vdW-DF2": -0.16, "RPBE": 0.31, "ωB97M-V": -0.23}, "agreement": "The slab's 4 methods with dispersion agree on the sign, and span 0.26 eV, or 93% of r²SCAN+rVV10's value. RPBE, without dispersion, has the opposite sign to r²SCAN+rVV10.", "zero_point_term_to_add_eV": {"r²SCAN+rVV10": 0.03}}], "rate_constants": {"about": "log₁₀ of rates in s⁻¹ over one saddle at one site, by harmonic transition-state theory. Each takes its method's energies, and r²SCAN+rVV10's quantum vibrations of the atoms that the zero-point terms cover, with those under 50 cm⁻¹ raised to that. The spread is that of the methods with dispersion. It isn't the whole error, since tunnelling, other paths, anharmonic motion and the other atoms' entropy are left out. None is given where a barrier is too low for the theory, or from a molecule that the method binds by under 3kT. They haven't been checked against measurements, and aren't rates of growth or etching.", "tables": [{"of": "From the gas over the saddle. It's for a free site and an ideal gas at 1 Torr, and holds while adsorbed molecules mostly desorb again. None is given where they would mostly fill the site.", "rates": [{"celsius": 400, "log10_per_second": {"r²SCAN+rVV10": 3.3, "HSE06-D3(BJ)": 4.2, "rev-vdW-DF2": 2.4, "RPBE": -1.4, "ωB97M-V": 1.2}, "spread_in_decades": 3.0}, {"celsius": 550, "log10_per_second": {"r²SCAN+rVV10": 3.2, "HSE06-D3(BJ)": 3.9, "rev-vdW-DF2": 2.4, "RPBE": -0.7, "ωB97M-V": 1.4}, "spread_in_decades": 2.5}, {"celsius": 700, "log10_per_second": {"r²SCAN+rVV10": 3.1, "HSE06-D3(BJ)": 3.7, "rev-vdW-DF2": 2.4, "RPBE": -0.2, "ωB97M-V": 1.6}, "spread_in_decades": 2.1}]}, {"of": "From the path's start over the saddle. The molecule can desorb instead, so this doesn't rank gases by how readily they react.", "rates": [{"celsius": 400, "log10_per_second": {"r²SCAN+rVV10": 7.9, "HSE06-D3(BJ)": 7.8, "rev-vdW-DF2": 8.2, "RPBE": null, "ωB97M-V": 6.1}, "spread_in_decades": 2.1}, {"celsius": 550, "log10_per_second": {"r²SCAN+rVV10": 8.7, "HSE06-D3(BJ)": 8.6, "rev-vdW-DF2": 9.0, "RPBE": null, "ωB97M-V": 7.2}, "spread_in_decades": 1.8}, {"celsius": 700, "log10_per_second": {"r²SCAN+rVV10": 9.3, "HSE06-D3(BJ)": 9.2, "rev-vdW-DF2": 9.5, "RPBE": null, "ωB97M-V": 8.0}, "spread_in_decades": 1.5}]}, {"of": "Backwards from the path's end over the saddle.", "rates": [{"celsius": 400, "log10_per_second": {"r²SCAN+rVV10": 11.8, "HSE06-D3(BJ)": 11.7, "rev-vdW-DF2": 11.8, "RPBE": 11.6, "ωB97M-V": 10.0}, "spread_in_decades": 1.8}, {"celsius": 550, "log10_per_second": {"r²SCAN+rVV10": 11.9, "HSE06-D3(BJ)": 11.8, "rev-vdW-DF2": 11.9, "RPBE": 11.7, "ωB97M-V": 10.5}, "spread_in_decades": 1.4}, {"celsius": 700, "log10_per_second": {"r²SCAN+rVV10": 12.0, "HSE06-D3(BJ)": 11.9, "rev-vdW-DF2": 12.0, "RPBE": 11.8, "ωB97M-V": 10.8}, "spread_in_decades": 1.2}]}]}, "states": {"about": "All of these are r²SCAN+rVV10's, unless a key names another method. An atom's number is its place in the cell, and a bonded neighbour is any atom within about 1.3 times the sum of the covalent radii, which at a saddle can be a mere contact. Energies count from the surface before the step, with any arriving gas far away. An imaginary wavenumber is from DFT's curvature along a direction that the optimiser's model gave, so its size is a lower limit. Stiff vibrations are the harmonic ones above 1300 cm⁻¹, of the atoms around the reacting bonds alone. A slab's gap and edges are those of the whole thin slab at its k-points, surface states and underside included, so they aren't the material's own. Those points omit Γ, so they can overstate even the slab's gap, and serve only to compare states. Where a molecule has no bound empty level, its LUMO is a state of its box. The dipole is the whole cell's, and is positive where its positive end is on top.", "in_order": [{"state": "the surface before the step", "is": "a minimum", "bonded_neighbours_Å": {"Ga5": "As17 2.41, As2 2.42, As3 2.42", "As8": "Ga11 2.42, Ga10 2.42, Ga20 2.47"}, "bader_charges_e": {"Ga5": 0.68, "As8": -0.63}, "gap_eV": {"r²SCAN+rVV10": 1.73, "HSE06-D3(BJ)": 2.11}, "band_edges_from_the_vacuum_eV": {"r²SCAN+rVV10": {"highest_filled": -5.48, "lowest_empty": -3.75}, "HSE06-D3(BJ)": {"highest_filled": -5.66, "lowest_empty": -3.54}}, "dipole_e_Å": -0.12}, {"state": "the arriving gas", "is": "a molecule of PH₃", "lengths_Å": {"P73–H74": 1.42}, "stiff_vibrations_per_cm": [2395, 2403, 2405], "bonded_neighbours_Å": {"P73": "H74 1.42, H75 1.42, H76 1.42", "H74": "P73 1.42"}, "bader_charges_e": {"P73": 1.52, "H74": -0.51}, "homo_lumo_gap_eV": {"r²SCAN+rVV10": 6.77, "HSE06-D3(BJ)": 6.92}}, {"state": "the path's start", "is": "a minimum", "energy_eV": -0.82, "lengths_Å": {"P73–Ga5": 2.48, "H74–As8": 3.02, "P73–H74": 1.41}, "stiff_vibrations_per_cm": [2420, 2450, 2467], "bonded_neighbours_Å": {"Ga5": "As17 2.43, As3 2.45, As2 2.45, P73 2.48", "As8": "Ga11 2.42, Ga10 2.42, Ga20 2.48", "P73": "H75 1.41, H76 1.41, H74 1.41, Ga5 2.48", "H74": "P73 1.41"}, "bader_charges_e": {"Ga5": 0.72, "As8": -0.68, "P73": 1.6, "H74": -0.48, "sum over the atoms from the gas": 0.14}, "gap_eV": {"r²SCAN+rVV10": 1.77, "HSE06-D3(BJ)": 2.16}, "dipole_e_Å": 0.3}, {"state": "the saddle", "is": "a saddle", "energy_eV": -0.15, "lengths_Å": {"P73–Ga5": 2.38, "H74–As8": 1.66, "P73–H74": 1.98}, "angles_deg": {"H74–P73–Ga5": 113, "P73–H74–As8": 156}, "imaginary_wavenumber_per_cm": 389, "stiff_vibrations_per_cm": [2397, 2425], "bonded_neighbours_Å": {"Ga5": "P73 2.38, As17 2.47, As2 2.47, As3 2.47", "As8": "H74 1.66, Ga11 2.43, Ga10 2.45, Ga20 2.50", "P73": "H75 1.41, H76 1.42, Ga5 2.38", "H74": "As8 1.66"}, "bader_charges_e": {"Ga5": 0.75, "As8": -0.55, "P73": 0.77, "H74": 0.02, "sum over the atoms from the gas": -0.21}, "gap_eV": {"r²SCAN+rVV10": 1.71, "HSE06-D3(BJ)": 2.11}, "dipole_e_Å": 0.01}, {"state": "the path's end", "is": "a minimum", "energy_eV": -0.28, "lengths_Å": {"P73–Ga5": 2.35, "H74–As8": 1.51, "P73–H74": 2.87}, "stiff_vibrations_per_cm": [2178, 2374, 2388], "bonded_neighbours_Å": {"Ga5": "P73 2.35, As3 2.48, As2 2.48, As17 2.49", "As8": "H74 1.51, Ga11 2.45, Ga10 2.45, Ga20 2.51", "P73": "H75 1.42, H76 1.42, Ga5 2.35", "H74": "As8 1.51"}, "bader_charges_e": {"Ga5": 0.75, "As8": -0.34, "P73": 0.69, "H74": -0.15, "sum over the atoms from the gas": -0.48}, "gap_eV": {"r²SCAN+rVV10": 1.69, "HSE06-D3(BJ)": 2.09}, "dipole_e_Å": -0.16}]}, "structures": {"about": "Positions in Å of the reacting groups and the atoms that hold them, with the vacuum along +z. The slab is periodic in its plane, so two bonded atoms may be printed a cell apart. The minima and saddles are r²SCAN+rVV10's.", "the path's start": "As2 4.00 1.15 15.49; As3 8.00 1.13 15.48; Ga5 6.01 2.49 15.03; As8 3.98 6.83 15.47; Ga10 1.98 8.00 14.81; Ga11 5.98 8.01 14.80; As17 5.99 4.15 13.26; Ga20 4.01 5.58 13.32; P73 6.13 3.80 17.13; H74 5.28 4.90 17.39; H75 7.37 4.33 17.52; H76 5.84 2.98 18.25", "the saddle": "As2 3.99 1.12 15.49; As3 7.95 1.18 15.53; Ga5 5.95 2.61 15.25; As8 4.02 6.98 15.25; Ga10 1.86 8.04 14.82; Ga11 6.14 8.08 14.79; As17 6.00 4.10 13.28; Ga20 4.04 5.53 13.21; P73 5.44 4.18 16.96; H74 4.41 5.74 16.29; H75 6.64 4.64 17.52; H76 5.00 3.38 18.04", "the path's end": "As2 4.01 1.12 15.51; As3 7.96 1.14 15.51; Ga5 5.98 2.62 15.35; As8 3.99 7.10 15.11; Ga10 1.78 8.11 14.80; Ga11 6.20 8.12 14.81; As17 6.01 4.08 13.33; Ga20 4.04 5.49 13.19; P73 5.73 4.04 17.21; H74 4.04 6.16 16.29; H75 7.11 4.23 17.49; H76 5.60 2.95 18.12"}, "run_times": ["relaxations with the learned potential PET-MAD and D3(BJ) (72 atoms): 32 s on 8 vCPUs (AMD EPYC).", "search for the step's paths with the learned potential PET-MAD and D3(BJ) (76 atoms): 629 s on 16 vCPUs (AMD EPYC).", "r²SCAN+rVV10 relaxation in our DFT code, with the learned potential PET-MAD choosing the steps, 3 runs (72 to 76 atoms): 54 to 228 s each on 16 vCPUs (AMD EPYC, Intel Xeon).", "r²SCAN+rVV10 single point in our DFT code, with a search for lower electronic states, 6 runs (72 to 76 atoms): 107 to 671 s each on 16 vCPUs (AMD EPYC, Intel Xeon).", "r²SCAN+rVV10 relaxation of a molecule in our DFT code, with the learned potential PET-MAD choosing the steps, 2 runs (4 atoms): 12 to 22 s each on 8 vCPUs (AMD EPYC).", "r²SCAN+rVV10 single point of a molecule in our DFT code, with a search for lower electronic states (4 atoms): 16 s on 8 vCPUs (AMD EPYC).", "r²SCAN+rVV10 search for saddles and their ends in our DFT code, with the learned potential PET-MAD choosing the steps (76 atoms): 1,070 s on 16 vCPUs (AMD EPYC).", "rev-vdW-DF2 single point of a molecule in our DFT code, with a search for lower electronic states (4 atoms): 9 s on 8 vCPUs (AMD EPYC).", "RPBE single point of a molecule in our DFT code, with a search for lower electronic states (4 atoms): 6 s on 8 vCPUs (AMD EPYC).", "HSE06-D3(BJ) single point of a molecule in our DFT code, with a search for lower electronic states (4 atoms): 10 s on 8 vCPUs (AMD EPYC).", "ωB97M-V single point of a molecule in our DFT code, with a search for lower electronic states (4 atoms): 29 s on 8 vCPUs (AMD EPYC).", "rev-vdW-DF2 single point in our DFT code, with a search for lower electronic states (72 atoms): 115 s on 16 vCPUs (Intel Xeon).", "RPBE single point in our DFT code, with a search for lower electronic states (72 atoms): 56 s on 16 vCPUs (AMD EPYC).", "HSE06-D3(BJ) single point in our DFT code, with a search for lower electronic states (72 atoms): 862 s on 16 vCPUs (Intel Xeon).", "ωB97M-V single point in our DFT code, with a search for lower electronic states (72 atoms): 2,926 s on 16 vCPUs (AMD EPYC).", "rev-vdW-DF2 single points on 3 structures in our DFT code, with a search for lower electronic states (76 atoms): 241 s on 16 vCPUs (AMD EPYC).", "RPBE single points on 3 structures in our DFT code, with a search for lower electronic states (76 atoms): 483 s on 16 vCPUs (Intel Xeon).", "HSE06-D3(BJ) single points on 3 structures in our DFT code, with a search for lower electronic states (76 atoms): 101 s on one H100.", "ωB97M-V single points on 3 structures in our DFT code, with a search for lower electronic states (76 atoms): 214 s on one H100.", "r²SCAN+rVV10 force constants by finite differences in our DFT code, 4 runs (72 to 76 atoms): 1,287 to 3,083 s each on 16 vCPUs (AMD EPYC, Intel Xeon).", "r²SCAN+rVV10 force constants by finite differences in our DFT code (4 atoms): 36 s on 8 vCPUs (AMD EPYC)."]}